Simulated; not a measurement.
{"formula": "CoAlIrO6", "space_group": "P-31c", "property": "band gap", "method": {"name": "HSE06, without phonons or spin–orbit coupling", "program": "dft", "known_error": "In our tests on 44 magnetic insulators of 3d metals, HSE06 missed the measured gap, mostly an edge of absorption, by 0.7 eV on average, and was usually too wide."}, "notes": ["Whether the gap is direct is judged in the zone of the magnetic cell, which is twice as large as the crystal's primitive cell and folds its bands.", "HSE06 with spin–orbit coupling isn't set up here for magnets.", "Spin–orbit coupling, which is left out, may change this gap.", "An atomic sphere holds only a third to three quarters of a 4d or 5d ion's spin.", "The remaining notes are on the crystal's structure and ground state.", "A non-collinear magnetic order, of which none was calculated, may be lower.", "The magnetic orders were compared without spin–orbit coupling, which is strong on Ir, and can change which is lowest.", "r²SCAN+U can choose the wrong magnetic order, or give one to a crystal that really has none."], "caution": "Some of these results are doubtful; see the notes after them.", "values": {"band_gap_eV": 1.17, "gap_type": "direct", "least_direct_gap_eV": 1.17, "band_gap_with_spin_orbit_eV": null, "sizes_of_the_largest_moments_within_atomic_spheres_μB": {"Co": 3.12, "Ir": 1.08, "O": 0.25}}, "structure": {"cell": {"a": 4.917, "c": 8.583}, "sites": [["Co", "2b", 0, 0, 0], ["Al", "2c", "1/3", "2/3", 0.25], ["Ir", "2d", "2/3", "1/3", 0.25], ["O", "12i", 0.0042, 0.3519, 0.1318]], "relaxed_in": "r²SCAN+U (U = 2.3 eV on Co)", "starting_structure": "a calculated one from the Alexandria database"}, "ground_state": {"method": "r²SCAN+U", "program": "dft", "energy_above_hull_meV_per_atom": 122, "band_gap_eV": 0.0, "band_gap_with_spin_orbit_eV": 0.0, "magnetic_order": "antiferromagnetic"}, "notes_on_the_results": {"notes": ["HSE06 can hold up moments and open a false gap in a compound of a 4d or 5d metal that is really a metal, as many ruthenates and molybdates are.", "The structure was relaxed as a metal's, since r²SCAN+U leaves it no gap.", "The remaining notes are on the crystal's structure and ground state.", "In its magnetic order, a distortion strains the crystal by up to 0.5% and shifts atoms by up to 0.01 Å, which is averaged out in the structure that is given.", "The crystal comes out as a metal with its U, which suits insulators: a U favours moments, and an order of charges or orbitals that would open a gap can be missed.", "Spin–orbit coupling takes the ground state's density of states at the Fermi level from 0.14 to 0.19 per eV per atom."]}, "run_times": {"this_property": ["HSE06 single point with band energies, 2 runs (36 atoms, 54 k-points, spin-polarised): 2.3 min (bands at 5 k-points) and 3.3 min (bands at 15 k-points) on 32 vCPUs (AMD EPYC)."]}}